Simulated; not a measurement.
{"material": "amorphous Al₇₁B₂₉ oxide", "nominal_atomic_percent": {"Al": 28.4, "B": 11.6, "O": 60.0}, "how_its_cells_were_made": "The learned potential PET-MAD-S 1.6 cooled 6 melts of about 100 atoms (starting temperature 3400 to 3700 K) at 93 to 100 K/ps, with its pressure corrected to DFT's, to 45% of their starting temperature, and then to 300 K in a few ps. VASP, in r²SCAN+rVV10 without spin, then relaxed each glass's atoms and volume at 0 K. Springs kept the hot anions from pairing. So fast a quench leaves more disorder than a real glass has, and the composition may really crystallise or unmix.", "cell": "Number 5 of 6. One cell's values scatter about the glass's.", "atoms_in_the_cell": {"Al": 28, "B": 12, "O": 60}, "structure": {"method": "A learned potential's quench, last relaxed in r²SCAN+rVV10 by our DFT code.", "cubic_cell_side_angstrom": 10.156, "positions_angstrom": {"Al": [[8.77, 4.1, 8.16], [0.71, 8.37, 5.28], [7.77, 5.1, 2.74], [5.22, 1.81, 5.68], [6.68, 4.25, 5.26], [1.28, 5.7, 5.1], [0.69, 6.25, 2.61], [4.72, 2.97, 0.7], [7.87, 6.89, 7.72], [4.14, 1.77, 8.07], [9.9, 1.47, 3.88], [7.29, 8.34, 1.89], [1.92, 3.98, 9.26], [7.26, 7.46, 4.9], [5.26, 7.22, 7.65], [6.81, 2.17, 3.27], [2.4, 6.95, 7.7], [9.94, 3.66, 1.63], [0.52, 8.83, 0.65], [1.93, 0.64, 6.02], [6.21, 6.38, 0.23], [6.83, 1.8, 8.61], [0.32, 6.25, 9.7], [4.79, 0.69, 2.41], [0.75, 3.23, 6.33], [2.28, 1.95, 3.03], [9.74, 9.29, 8.07], [3.68, 4.43, 6.74]], "B": [[3.11, 4.62, 3.01], [8.78, 5.6, 5.71], [0.87, 1.45, 8.63], [3.61, 9.26, 8.61], [3.91, 5.48, 0.97], [9.14, 9.21, 3.12], [5.01, 8.19, 3.26], [7.31, 9.22, 9.34], [3.02, 9.34, 3.92], [2.51, 0.9, 0.21], [8.26, 2.26, 6.11], [7.28, 3.81, 0.41]], "O": [[0.3, 9.54, 6.51], [0.61, 4.5, 0.36], [3.58, 1.28, 6.32], [4.46, 6.52, 0.32], [9.47, 2.32, 5.48], [9.94, 4.86, 5.5], [1.45, 1.72, 4.65], [8.24, 2.24, 7.45], [8.01, 8.56, 3.64], [3.66, 8.21, 3.52], [1.8, 5.81, 8.83], [1.52, 7.02, 6.22], [8.96, 5.83, 8.8], [1.26, 1.66, 7.3], [5.26, 2.36, 9.34], [3.42, 0.42, 9.13], [1.93, 5.23, 3.43], [9.14, 9.04, 1.73], [3.25, 3.4, 8.08], [0.13, 8.08, 9.24], [1.78, 10.0, 0.76], [7.25, 6.51, 1.75], [7.78, 5.74, 4.54], [8.03, 8.69, 8.22], [6.42, 6.34, 8.65], [6.48, 7.45, 6.45], [7.25, 0.37, 9.52], [3.94, 5.49, 2.35], [3.18, 0.35, 3.22], [6.91, 8.3, 0.15], [10.09, 0.57, 8.98], [5.57, 9.14, 2.35], [2.51, 8.6, 8.22], [6.09, 4.46, 0.6], [5.46, 1.2, 4.05], [5.76, 1.32, 7.27], [8.34, 1.4, 3.14], [2.28, 9.31, 5.04], [6.63, 3.95, 3.49], [7.68, 3.34, 9.36], [4.84, 8.75, 8.38], [0.84, 7.11, 1.14], [9.57, 5.07, 2.69], [0.32, 3.75, 8.0], [3.93, 6.17, 7.18], [5.82, 1.98, 1.75], [3.41, 4.27, 0.41], [7.86, 4.81, 6.66], [8.15, 3.71, 1.44], [10.11, 9.77, 3.87], [5.8, 7.35, 3.89], [7.13, 2.45, 5.36], [3.36, 3.32, 3.17], [5.07, 3.77, 5.87], [3.4, 1.59, 1.17], [2.16, 4.32, 5.88], [8.87, 7.0, 6.15], [0.62, 2.35, 2.44], [1.67, 2.02, 9.67], [0.5, 7.16, 4.04]]}}, "density": {"method": "The volume that VASP's r²SCAN+rVV10 gave after the learned potential's quench.", "known_error": "It was 4% from the measured density (root mean square) in 45 oxide glasses and dense films.", "g_per_cm3": 2.92}, "thermal_conductivity": {"method": "Calculated by the harmonic theory of Allen and Feldman, in r²SCAN+rVV10 without spin, by our plane-wave PAW DFT code. That relaxed the cell's atoms again at its volume, to 0.003 eV/Å, and found its force constants by perturbation theory, at 500 eV and Γ. They were interpolated to 4×4×4 wavevectors, with the long-ranged forces of the Born charges. A mode's diffusivity sums its couplings to the others by the heat flux, and we gave that sum's delta function a Gaussian's standard deviation of 1.6 meV, which is four spacings of the lower half of the modes. The modes have Bose–Einstein statistics, and the structure is frozen at every temperature. Anharmonicity, the long free paths of sound waves, any electrons' heat and a film's interfaces are left out.", "known_error": "It usually reads low, and it failed its check on films. For about 55 bulk oxide glasses at room temperature, it gave a median 0.8 of the measured value, and 0.65 to 1.1 for eight in ten. About a quarter of those were measured as diffusivities, which we multiplied by our own heat capacities. For 19 oxide and nitride films the median was 0.8 too, but that range was 0.5 to 1.6, and it predicted the changes between one laboratory's films no better than assuming none. In–Zn and In–Ga–Zn oxides read 0.45 to 0.75, and no oxide of Hf or Zr could be checked. Other temperatures are nearly unchecked, and the cold values can be much lower still, as Si₃N₄'s was at 100 K.", "at_300_k_w_per_m_k": 1.22, "along_x_y_and_z_at_300_k_w_per_m_k": [1.3, 1.09, 1.27], "by_temperature_w_per_m_k": {"100 K": 0.476, "150 K": 0.745, "200 K": 0.952, "250 K": 1.11, "300 K": 1.22, "400 K": 1.37, "500 K": 1.46, "600 K": 1.52}}, "dielectric_response": {"method": "Perturbation theory in r²SCAN+rVV10 by our DFT code, on a shifted 2×2×2 mesh, with the ions' part from the harmonic modes at Γ. One soft mode can dominate that part in a cell.", "known_error": "These weren't themselves checked against measurements. In 356 oxide cells both constants were a median 2% above those of a method in VASP, whose static constant erred by about 25% against measured oxides. That one was 1.6 to 1.8 times too high for five of nine films with much La or Zr, and only 0.4 to 0.6 of the four highest measured constants, those of Nb₂O₅, SrTa₂O₆, LaLuO₃ and a bismuth borate.", "electronic_dielectric_constant": 2.69, "static_dielectric_constant": 7.54, "mean_born_charges_e": {"Al": 2.81, "B": 2.24, "O": -1.76}}, "run_times": ["r²SCAN+rVV10 relaxation, perturbation theory with a field and Allen–Feldman sums in our DFT code (100 atoms): 391 s on 16 vCPUs (AMD EPYC)."]}